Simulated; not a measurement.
{"formula": "Ge4Se3S", "space_group": "P-1", "property": "point defect", "of": {"defect": "S on Se's site", "site": ["Se", "2i", 0.2975, 0.8065, 0.8499]}, "method": {"name": "r²SCAN+rVV10 supercell at one k-point, searched from several starting structures in PBEsol, corrected for its size, and set against HSE06's band edges, with the energies of the states that are stable or nearly so from a larger supercell of 144 atoms", "program": "VASP 6.6.1, with our DFT code for the band edges and the permittivity, and pydefect 0.10.1 for the correction", "known_error": "This sort of defect wasn't checked systematically, but donors' levels deeper than 0.1 eV were 0.4 eV from measured ones on average, and anion vacancies' 0.6 eV; formation energies were 0.5 eV off for Schottky and Frenkel pairs, nearly all in halides, and a like calculation of neutral oxygen vacancies was 0.8 eV off; those tests had no larger supercell."}, "notes": ["An electron that might trap itself beside it wasn't sought. Only the nearest neighbours are listed, so longer bonds may be left out. An element's sites are numbered in the order in which the structure lists them.", "The remaining notes are on the crystal's structure and ground state.", "The gap in r²SCAN+rVV10 is typically 20 to 30% too narrow, by our tests."], "caution": "Some of these results are doubtful; see the notes after them.", "values": {"host_band_gap_eV": 1.45, "stable_charges": [0], "transition_levels": [], "formation_energy_with_fermi_level_at_valence_band_top_eV": {"0": 0.0}, "formation_energy_with_fermi_level_in_mid_gap_eV": 0.0, "growth_for_these_energies": {"favours_the_defect": "most", "chemical_potentials_from_elements_at_0_K_eV": {"S": -0.6, "Se": -0.48}, "in_equilibrium_with": ["the phases into which the crystal would decompose, in its place", "elemental Ge", "solid GeS₂ from the Materials Project"]}}, "structure": {"cell": {"a": 5.877, "b": 5.877, "c": 11.481, "alpha": 101.78, "beta": 102.24, "gamma": 100.62}, "sites": [["Ge", "2i", 0.1279, 0.2457, 0.1247], ["Ge", "2i", 0.2415, 0.6162, 0.6207], ["Ge", "2i", 0.244, 0.8698, 0.3799], ["Ge", "2i", 0.3624, 0.255, 0.8678], ["Se", "2i", 0.2074, 0.6968, 0.1511], ["Se", "2i", 0.2975, 0.8065, 0.8499], ["Se", "2i", 0.3034, 0.2988, 0.3547], ["S", "2i", 0.1889, 0.2113, 0.6501]], "relaxed_in": "r²SCAN+rVV10", "starting_structure": "an ordered model of a disordered alloy, made by putting other elements into a structure from the Materials Project or the Crystallography Open Database and relaxing it with the learned potential PET-OMat"}, "ground_state": {"method": "r²SCAN+rVV10", "program": "our DFT code", "energy_above_hull_meV_per_atom": 31, "magnetic_order": "none"}, "notes_on_the_results": {"notes": ["Charges from +2 to −2 were calculated, in a supercell of 64 atoms whose images lie 11.8 Å apart. There, at one mean-value k-point, away from Γ, VASP relaxed 80 defect structures with PBEsol, and then, with r²SCAN+rVV10, the best at each charge that the defect held. A relaxation stops, often at its first step in the second functional, once it is predicted to gain under 4 meV more in the first or 8 meV in the second, and that gain is counted. One that runs out of steps may have up to 50 meV left. The size correction (after Kumagai and Oba) uses a static permittivity of 17 to 22 by axis. Each of three sites of Se had its own search through the charges. The numbers here are for the site Se2, on which the defect costs least in r²SCAN+rVV10, to within 0.1 eV, in mid-gap.", "Aligned by the mean electrostatic potential, HSE06's valence-band top lies 0.15 eV below r²SCAN+rVV10's, and its conduction-band bottom 0.21 eV above r²SCAN+rVV10's, whose gap is 1.10 eV with the supercell's settings. Unless it is said below, a deep level stays put while those edges move, so its depth changes by that edge's shift.", "With r²SCAN+rVV10, VASP also relaxed the states that are stable or nearly so in a larger supercell, of 144 atoms whose images lie 15.6 Å apart, and corrected them likewise. That changed their energies by −0.01 eV at 0. The results include those changes, while the structures and any other state's energy are the first cell's. Counting from the valence-band top, the first cell alone gave no level in the gap.", "The defect is neutral at every Fermi level, with no level in the gap.", "At a charge of 0, it has 3 Ge at 2.43 Å, where Se had 3 Ge at 2.55 Å.", "These energies put the crystal 31 meV per atom above its competing phases of other formulas, so it is taken as level with them, which narrows the chemical potentials' range or fixes them.", "The levels on the other sites are only for information, and are from r²SCAN+rVV10's energies in the first supercell, counted from HSE06's valence-band top. On Se1 it costs as much in mid-gap, and has no level in the gap. On Se3 it costs 0.01 eV more in mid-gap, and has no level in the gap.", "With the Fermi level at the valence-band top, the formation energy is 1.46 eV at a charge of +2. By these runs that charge is never stable, and in a larger cell the defect may not keep it."]}, "run_times": {"this_property": ["Our DFT code, r²SCAN single point (16 atoms, 32 k-points): 13 s on 4 vCPUs (AMD EPYC).", "Our DFT code, r²SCAN single point (16 atoms, 140 k-points): 18 s on 16 vCPUs (AMD EPYC).", "Our DFT code, r²SCAN single point with band energies, 3 runs (16 atoms): from 8 s (60 k-points, bands at 4 k-points) to 20 s (32 k-points, bands at 133 k-points) on 16 vCPUs (AMD EPYC), summing to 41 s.", "Our DFT code, r²SCAN single point with band energies (16 atoms, 32 k-points, bands at 15 k-points): 17 s on 4 vCPUs (AMD EPYC).", "Our DFT code, HSE06 single point with band energies (16 atoms, 60 k-points, bands at 9 k-points): 6.8 min on 32 vCPUs (AMD EPYC).", "Our DFT code, r²SCAN DFPT Γ-point phonons, permittivity and Born charges with their ground state (16 atoms, 84 k-points, 216-point k-mesh for the density and further k-points of its own for the field's response): 7.6 min on 16 vCPUs (AMD EPYC).", "pydefect, finite-size charge corrections, 77 runs: 2 to 3 s each on 4 vCPUs, summing to 3.5 min.", "Its runs, timed or not, include those on the perfect crystal, and any on an element, but not those behind its hull of competing phases."]}}